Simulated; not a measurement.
{"defect": "a vacancy of O", "passivant": "H and F", "place": "2.3 Å into the amorphous InGaZnO₄ from interface 1, amorphous InGaZnO₄ under amorphous SiO₂", "stack": "amorphous SiO₂ on amorphous InGaZnO₄ (model 2)", "series": ["the passivants of one O vacancy (at O106, a vacancy of O) in a stack of amorphous SiO₂ on amorphous InGaZnO₄ (model 2), by the passivant", "H and F at the O vacancy of amorphous InGaZnO₄ in a stack of amorphous SiO₂ on amorphous InGaZnO₄ (model 2), by its depth at interface 1, amorphous InGaZnO₄ under amorphous SiO₂"], "model": "The clean cell has 245 atoms and is 11.0 × 11.0 Å in the plane. It repeats 14 Å of amorphous InGaZnO₄ and 13 Å of amorphous SiO₂, with no vacuum. The periodic stack has 14 Å of amorphous InGaZnO₄ and 13 Å of amorphous SiO₂, with two abrupt interfaces and no hydrogen. Both glasses were melted and quenched together, with walls to keep their cations from mixing, on the learned potential NEP89, and then annealed on the learned potential PET-MAD, while a restraint kept the layers from polarising along the normal. This one was chosen from 8 that r²SCAN relaxed, by their energies, gaps, built-in fields and odd coordinations. r²SCAN aged it by keeping whichever of 280 local disturbances lowered it, and relaxed its atoms and its period at a fixed area. It is one model of many possible local structures.", "method": "Plane-wave PAW DFT in our DFT code, with waves that fade out about a cutoff of 510 eV and end at 561, the one k-point (¼, ¼, ¼) and 0.01 eV of Gaussian smearing. The meta-GGA r²SCAN and the screened hybrid HSE06 each relaxed all the atoms, at a fixed lattice. The learned potential PET-MAD, which knows no charge, relaxed 52 starts of the bare defect and 110 with the passivant, and proposed their forms. Rough neutral single points, and then the relaxed states' orbitals, suggested which charges could be stable with the Fermi level between about -0.3 and 2.9 eV on HSE06's scale below. No charge past ±4 was tried, nor past ±2 in a cell that differs from the clean one only by an O atom or an added H. r²SCAN relaxed the likeliest forms, and any that were built by rule, with the charge +2, +1, 0 or −1 when bare and +2 or 0 with the passivant. In each charge that the bare defect or the passivated one held, it also relaxed any new form among the lowest two that another learned potential found from those forms and 32 or more distortions. For the bare and the passivated defect that search had two rounds, whose starts and forms are counted together, repeats included. The second had more and other distortions, and handed up to twice as many forms to r²SCAN. In the end, in the model of the images, one Gaussian and its dipole were replaced, unless that gave a lower energy, by three Gaussian charges of either sign, at the defect's centre and 4 Å above and below it, which add up to its own and are fitted to the far atoms' potential. The forms were then ranked again. HSE06 relaxed the lowest of them, and further starts. Each charge's lowest state was then solved again with a free spin and a search for lower electronic states. A charge counts only if it stays at the defect, and its periodic images are removed by this study's own solution of Komsa and Pasquarello's model for layered dielectrics. The single points are only of the charges that HSE06 holds. So small a cell can't show a shallow level. A layer's band edges are calculated apart, in the same functional on a k-mesh, and lined up by the potential at its inner atoms. They are the bulk material's, and lack a thin layer's confinement, though a monolayer's are those of the lone sheet. A crystal's have r²SCAN's shift from spin–orbit coupling, which nothing else has, and a glass's lie in the tails of its bands. No energy has vibrations or temperature.", "known_errors": "Against 10 measured activation energies of H₂'s reaction with dangling bonds and of the H's loss, with zero-point terms, HSE06 was 0.35 eV off on average (16% of their size). That missed our marks, but beat predicting no change between like cases. The others' mean misses were: HISS 0.36 eV (17%), r²SCAN 0.39 eV (18%). At the Si and Ge of a channel, its barriers counted from H₂ in the gas were on average 0.33 eV too low (21%), and its energies to free an H atom 0.48 eV too high (18%). Some of the measured barriers count from H₂ dissolved in the oxide, which could move that first error by 0.1 eV (6%) either way. Those are all in Si, SiGe, SiC or SiO₂, and no other material's, passivant's or step's energy was checked. r²SCAN's anharmonic X–H stretches were on average 2.6% from 12 measured ones, some of them on free surfaces. That failed our check, as it did no better between like cases than predicting no change. Against 10 measured levels of dangling bonds at Si and SiC under SiO₂, HSE06 was 0.58 eV off on average (28% of the gap). That failed our check, as it did no better between like cases than predicting no change. On Si its +1/0 levels were on average 0.31 eV too low (28%), and its 0/−1 levels 0.13 eV too high (12%). On SiC those of a C adatom over a second-layer C, which may not be the measured centre, were 2.01 eV too high (62%). Against 46 measured levels of main-group defects in bulk crystals, placed in the middle of such stacks' channels, HSE06 gave a value for 43, and was 0.13 eV off on average (7% of the gap). That missed our marks, but beat predicting no change between like cases. Against 24 measured levels of transition metals placed likewise, HSE06 was 0.18 eV off on average (13% of the gap). That passed our check. Against 9 measured levels in insulators, which are less surely assigned, HSE06 gave a value for 7, and was 0.54 eV off on average (8% of the insulator's calculated gap), mostly too low. That missed our marks, but beat predicting no change between like cases. Against 36 measured valence offsets at insulators, HSE06 was 0.73 eV off on average (36% of their size), mostly too low. That missed our marks, but beat predicting no change between like cases. HSE06's isotropic hyperfine couplings were a median of 22% from 9 measured ones. That missed our marks, but beat predicting no change between like cases. This stack's HSE06 barrier for holes from amorphous InGaZnO₄ into amorphous SiO₂, as a mean over its interfaces, is 0.48 eV (30%) under one laboratory's measurement. A 4×4 k-mesh moved r²SCAN's formation energies of seven defects by up to 0.03 eV (about 1%) in a stack on Si that is 12 Å wide, and a Si vacancy's by 0.18 eV (about 5%) in one of 11 Å. The search for forms had one round unless the method says two, and it can miss a lower one, above all in a glass. After one round, a harder search put some charge over 0.1 eV lower in r²SCAN in 18 of 70 random defects, by 0.55 eV on average (19% of those formation energies) and up to 1.3. After two, a third round did so in 8 of 50 others, by 0.47 eV on average (23% of those formation energies) and up to 1.0. A state with fewer than two unpaired electrons had our DFT code's light search for lower electronic states, and its standard one lowered none of 180 such states. In 139 defects, VASP's r²SCAN levels on the same structures differed by 0.02 eV on average (0.8% of the first layer's HSE06 gap). In 73 cases drawn at random, a wider search from another seed found a passivated form over 0.1 eV lower in r²SCAN for 21, by up to 3.44 eV (74% of its binding energy). In 69 cases, VASP's r²SCAN binding energy on the same structures differed by 0.03 eV on average (0.5%).", "notes": ["Where a charge has rebonded, that goes into its binding and reaction energies too.", "Bare: In HSE06's charge +2 every held start rebonded, so that the defect left the site at which it was made, or spread into the glass. A level to a charge that stayed includes that rearrangement, which needn't be undone when the carrier returns.", "Bare: In HSE06 these atoms have left their sites in the clean stack, by up to 3.5 Å: in charge 0, Ga19 and Zn44. The energies and levels of such a charge include that rearrangement.", "Bare: In charge 0 the atoms ended in different forms in HSE06 and r²SCAN, so part of their difference is one of structure.", "Bare: No vacancy was annealed. An ionic glass can close up around an ionised one, so charge +2 may reach lower forms, which would raise its levels. In two bulk cells of amorphous IGZO, anneals gained 0.5 to 0.9 eV, though much of that may have been the glass's own ageing.", "Bare: A level within about 1 eV of an edge of amorphous InGaZnO₄ may be that of a carrier which the glass traps by itself, beside the defect.", "Bare: At a level outside the gap of amorphous InGaZnO₄, one of the two charges would in time give its carrier to those bands. It stays at the defect here, since this thin cell's gap is wider or its own atoms hold it.", "With the passivant: Other charges were tried only in r²SCAN, which gave none that HSE06 took up. This cell can't show a shallow level.", "Bare: In HSE06's charge +2 the atoms that have moved or rebonded reach nearly or right across the cell, so that form may need its own periodic images. "], "conventions": "Edges, levels and orbitals count from each functional's own valence edge of amorphous InGaZnO₄, where that layer comes nearest to the bare defect. A built-in field makes that edge vary with depth, which moves any energy that changes the charge. A binding energy is what it takes to remove the passivant, and a reaction energy is negative where passivation gives energy off. An energy at an edge or at mid-gap has the Fermi level there in amorphous InGaZnO₄, and each defect in its lowest held charge. Atoms keep their numbers in the clean stack, added ones follow those, and z runs across the layers. Each near atom is at its periodic image nearest the defect, so a bond may cross the cell's edge. An IAO charge is an atom's charge in our DFT code's intrinsic atomic orbitals.", "band_edges_eV": {"HSE06": {"amorphous InGaZnO₄": {"valence": 0.0, "conduction": 2.62}, "amorphous SiO₂": {"valence": -1.46, "conduction": 6.01}}, "r²SCAN": {"amorphous InGaZnO₄": {"valence": 0.0, "conduction": 1.51}, "amorphous SiO₂": {"valence": -1.45, "conduction": 4.92}}}, "binding_energy_eV": {"against a free H atom and a free F atom": {"with both in charge +2": {"HSE06": 6.34, "r²SCAN": 6.92}, "at the valence edge": {"HSE06": 6.34, "r²SCAN": 6.92}, "at mid-gap": {"HSE06": 6.34, "r²SCAN": 6.92}, "at the conduction edge": {"HSE06": 6.34, "r²SCAN": 6.92}}}, "reaction_energy_at_mid-gap_eV": {"exchanging atoms with H₂ molecules and F₂ molecules": {"HSE06": -3.3, "r²SCAN": -3.73}, "from HF": {"HSE06": -0.39, "r²SCAN": -0.91}}, "effect on the gap of amorphous InGaZnO₄": {"bare, it has the charge +2 across the gap, as a fixed charge or an ionised donor; with the passivant, it has the charge +2 across the gap, as a fixed charge or an ionised donor": ["HSE06", "HISS", "r²SCAN"]}, "lowest_held_charges_as_the_Fermi_level_rises_through_that_gap": {"bare": {"HSE06": ["+2"], "r²SCAN": ["+2"]}, "passivated": {"HSE06": ["+2"], "r²SCAN": ["+2"]}}, "charge_transition_levels_eV": {"bare": {"+2/+1, which are never the lowest together in HSE06": {"HSE06": 4.37, "r²SCAN": 3.16}, "+2/0": {"HSE06": 3.17, "r²SCAN": 2.17}, "+1/0, which are never the lowest together in HSE06": {"HSE06": 1.97, "r²SCAN": 1.19}}, "passivated": "No deep level was found."}, "agreement_of_the_functionals": {"spread_of_the_binding_energy_at_mid-gap": "0.58 eV, or 9% of HSE06's binding energy", "all_give_the_reaction_with_the_elements_one_sign": true, "all_give_one_effect_on_the_gap": true}, "bare_at_mid-gap_in_HSE06": [{"charge": "+2", "net_spin_moment_mu_B": 0, "atoms": [{"atom": "Ga19", "bonds_angstrom": {"O107": 1.832, "O126": 1.833, "O127": 1.843, "O202": 1.94}, "bond_angles_degrees": [91.3, 103.9, 105.6, 108.4, 122.3, 122.8], "iao_charge": 1.1, "iao_charge_in_the_clean_stack": 1.09}, {"atom": "Zn44", "bonds_angstrom": {"O224": 1.899, "O126": 1.932, "O186": 1.951, "O234": 2.079}, "bond_angles_degrees": [81.3, 102.8, 105.0, 114.7, 120.6, 129.0], "iao_charge": 1.53, "iao_charge_in_the_clean_stack": 1.53}, {"atom": "In33", "bonds_angstrom": {"O126": 2.053, "O79": 2.096, "O78": 2.115, "O122": 2.149, "O241": 2.151}, "iao_charge": 1.28, "iao_charge_in_the_clean_stack": 1.25}, {"atom": "Ga6", "bonds_angstrom": {"O120": 1.81, "O131": 1.831, "O113": 1.875, "O202": 1.97}, "bond_angles_degrees": [84.8, 89.7, 111.9, 112.1, 121.4, 131.3], "iao_charge": 1.1, "iao_charge_in_the_clean_stack": 1.08}, {"atom": "O126", "bonds_angstrom": {"Ga19": 1.833, "Zn44": 1.932, "In33": 2.053}, "bond_angles_degrees": [110.9, 120.1, 122.1], "iao_charge": -0.96, "iao_charge_in_the_clean_stack": -0.93}, {"atom": "In32", "bonds_angstrom": {"O107": 2.054, "O82": 2.08, "O105": 2.137, "O96": 2.175, "O234": 2.29}, "iao_charge": 1.21, "iao_charge_in_the_clean_stack": 1.21}, {"atom": "O186", "bonds_angstrom": {"Si157": 1.653, "Zn44": 1.951, "Zn56": 2.098}, "bond_angles_degrees": [91.5, 110.9, 123.1], "iao_charge": -1.14, "iao_charge_in_the_clean_stack": -1.03}, {"atom": "In34", "bonds_angstrom": {"O98": 1.987, "O222": 2.086, "O78": 2.149, "O183": 2.196, "O82": 2.289}, "iao_charge": 1.3, "iao_charge_in_the_clean_stack": 1.29}], "distances_across_the_defect_angstrom": {"Ga19–Zn44": 3.26, "Zn44–In33": 3.28, "Ga19–In33": 3.4}, "new_bonds_angstrom": {"Ga6–O202": 1.97, "Ga19–O126": 1.83, "In28–O134": 2.2, "In32–O96": 2.17, "In33–O126": 2.05, "In36–O192": 2.13, "Zn44–O126": 1.93, "Zn53–O92": 2.14, "Zn56–O186": 2.1, "Zn59–O131": 2.07, "Zn60–O66": 2.17}, "broken_bonds_angstrom": {"Ga6–O126": 3.47, "In32–O126": 4.05, "In33–O186": 3.16, "In34–O192": 3.2, "In36–O87": 3.4, "In38–O96": 3.24, "Zn48–O126": 4.79, "Zn53–O73": 3.4, "Zn56–O131": 3.07, "Zn60–O107": 3.48}, "largest_move_of_a_host_atom_angstrom": {"within 5 Å": 3.37, "beyond": 1.25}, "included_correction_for_periodic_images_eV": 0.31}], "passivated_in_HSE06": [{"charge": "+2", "net_spin_moment_mu_B": 0, "atoms": [{"atom": "H246", "bonds_angstrom": {"O215": 0.981}, "iao_charge": 0.37}, {"atom": "F247", "bonds_angstrom": {"Ga19": 2.017, "Zn44": 2.086, "In33": 2.233}, "bond_angles_degrees": [96.7, 120.4, 134.4], "iao_charge": -0.56}, {"atom": "Ga19", "bonds_angstrom": {"O107": 1.85, "O202": 1.853, "O127": 1.879, "F247": 2.017, "O126": 2.276}, "iao_charge": 1.13, "iao_charge_in_the_clean_stack": 1.09}, {"atom": "Zn44", "bonds_angstrom": {"O224": 1.884, "O186": 1.918, "O234": 1.983, "F247": 2.086}, "bond_angles_degrees": [86.5, 88.7, 92.6, 117.4, 130.6, 135.5], "iao_charge": 1.54, "iao_charge_in_the_clean_stack": 1.53}, {"atom": "In33", "bonds_angstrom": {"O122": 2.088, "O79": 2.111, "O241": 2.13, "O78": 2.159, "F247": 2.233, "O186": 2.294}, "iao_charge": 1.3, "iao_charge_in_the_clean_stack": 1.25}, {"atom": "Zn45", "bonds_angstrom": {"O228": 1.92, "O72": 1.94, "O189": 2.014, "O187": 2.078}, "bond_angles_degrees": [86.2, 88.4, 104.6, 113.1, 113.3, 144.3], "iao_charge": 1.5, "iao_charge_in_the_clean_stack": 1.5}, {"atom": "O63", "bonds_angstrom": {"Ga13": 1.882, "Ga7": 1.891, "In27": 2.403}, "bond_angles_degrees": [115.0, 116.4, 128.4], "iao_charge": -0.86, "iao_charge_in_the_clean_stack": -0.89}, {"atom": "Zn48", "bonds_angstrom": {"O89": 1.952, "O111": 1.977, "O107": 2.071, "O126": 2.149}, "bond_angles_degrees": [69.1, 92.7, 101.6, 107.5, 115.7, 151.5], "iao_charge": 1.55, "iao_charge_in_the_clean_stack": 1.54}], "distances_across_the_defect_angstrom": {"Zn44–In33": 3.23, "Ga19–Zn44": 3.56, "Ga19–In33": 3.92}, "new_bonds_angstrom": {"Ga19–O126": 2.28, "Ga19–F247": 2.02, "In29–O98": 2.49, "In33–F247": 2.23, "Zn44–F247": 2.09, "Zn53–O92": 2.18, "O215–H246": 0.98}, "broken_bonds_angstrom": {"Zn45–O63": 2.99, "Zn48–O105": 2.66, "Zn53–O73": 3.32}, "largest_move_of_a_host_atom_angstrom": {"within 5 Å": 0.56, "beyond": 0.8}, "included_correction_for_periodic_images_eV": 0.25, "near_atoms_angstrom": {"F247": [0.3, -0.9, 0.7], "Ga19": [-0.21, -1.17, -1.23], "O202": [-1.39, 0.26, -1.16], "In33": [1.0, 0.84, 1.9], "O127": [1.42, -0.51, -1.88], "H246": [-0.51, 1.85, -1.46], "O78": [-0.47, 2.16, 1.03], "Ga17": [-2.07, 1.37, 0.3], "O122": [2.11, 1.43, 0.24], "O113": [-2.66, -0.07, 1.32], "O126": [-1.63, -2.64, -0.23], "Zn44": [1.4, -2.36, 1.71], "O215": [-0.28, 2.74, -1.79], "O241": [-0.42, 0.47, 3.45], "O107": [-0.33, -2.71, -2.24], "O186": [2.36, -0.9, 2.51], "In40": [1.47, 3.31, -0.7], "Ga15": [-2.74, 0.45, -2.58], "O234": [1.61, -3.46, 0.08], "O191": [-3.16, 2.07, -1.35], "Zn55": [-0.06, 2.16, -3.64], "O79": [2.51, 1.93, 2.9], "O89": [-2.78, -1.36, -3.05], "O230": [-1.76, 1.21, -3.89], "Zn48": [-2.38, -3.06, -2.2], "O224": [0.45, -3.78, 2.5], "In30": [-2.28, 4.04, -1.77], "Ga13": [-2.81, -1.94, -4.79], "O111": [-3.93, -4.21, -1.79], "O63": [-3.02, -3.75, -4.32], "In27": [-1.42, 5.47, -4.45], "Ga7": [-4.68, -4.17, -3.52], "O72": [-1.91, -5.01, -6.47], "O187": [-4.82, 4.31, -6.41], "Zn45": [-3.8, -4.96, -6.95], "O228": [-5.43, -3.98, -6.73], "O189": [-4.11, -4.78, -8.93]}}], "hydrogen's_vibrations_in_r²SCAN": {"charge": "+2", "stretches_with_only_that_bond's_atoms_moving_per_cm": [{"bond": "O215–H246", "length_angstrom": 0.987, "with_H": {"harmonic": 3304, "anharmonic_fundamental": 3000}, "with_D": {"harmonic": 2405, "anharmonic_fundamental": 2246}}]}, "higher_forms_with_the_passivant": {"charge +2": {"r²SCAN": [{"eV_higher": 0.05, "net_spin_moment_mu_B": 0, "new_bonds_angstrom": {"Ga19–O126": 2.17, "Ga19–F247": 2.02, "In33–F247": 2.23, "Zn44–F247": 2.08, "O215–H246": 0.99}, "broken_bonds_angstrom": {"Zn45–O63": 2.87, "Zn48–O105": 2.79}}, {"eV_higher": 0.19, "net_spin_moment_mu_B": 0, "new_bonds_angstrom": {"Ga19–O126": 2.12, "Ga19–O234": 2.09, "Ga19–F247": 2.12, "In29–O98": 2.29, "In33–F247": 2.16, "Zn44–F247": 2.09, "O202–H246": 0.99}, "broken_bonds_angstrom": {"In29–O234": 3.41, "Zn45–O63": 2.91, "Zn48–O105": 2.94}}, {"eV_higher": 0.34, "net_spin_moment_mu_B": 0, "new_bonds_angstrom": {"Ga19–O126": 2.08, "Ga19–F247": 2.01, "In29–O98": 2.48, "In33–F247": 2.22, "Zn44–F247": 2.09, "Zn48–O63": 2.25, "O202–H246": 1.01}, "broken_bonds_angstrom": {"Zn45–O63": 2.9, "Zn48–O105": 2.53}}, {"eV_higher": 0.57, "net_spin_moment_mu_B": 0, "new_bonds_angstrom": {"Ga19–O126": 1.98, "In29–O98": 2.47, "In33–F247": 2.11, "Zn44–F247": 2.0, "Zn48–O63": 2.2, "Zn56–O77": 2.11, "O186–H246": 0.99}, "broken_bonds_angstrom": {"In33–O186": 3.04, "Zn45–O63": 2.67, "Zn48–O126": 2.89, "Zn56–O233": 3.31}}]}}, "charges_tried_and_not_held_with_the_passivant": {"r²SCAN": {"0": "an electron lay in the stack's own empty states, wholly or in part"}}, "run_times": ["r²SCAN relaxation in our DFT code, 29 runs (244 to 246 atoms): 64 to 612 s each on 16 vCPUs (AMD EPYC, AMD EPYC 9R45, Intel Xeon, Intel Xeon 6975P-C).", "search of the defect's forms with the learned potential PET-MAD, 4 runs (244 to 246 atoms): 393 to 883 s each on 16 vCPUs (AMD EPYC).", "r²SCAN single point with a search for lower states in our DFT code, 6 runs (244 to 246 atoms): 119 to 374 s each on 16 vCPUs (AMD EPYC, Intel Xeon).", "r²SCAN rough single points on the proposed forms in our DFT code, 11 runs (244 to 246 atoms): 69 to 260 s each on 16 vCPUs (AMD EPYC, AMD EPYC 9755, Intel Xeon, Intel Xeon 6975P-C, Intel Xeon Platinum 8488C).", "relaxations with a learned potential, and not DFT, 8 runs (244 to 246 atoms): 8 to 17 s each on one shared H100.", "HSE06 relaxation in our DFT code (245 atoms): 499 s on 16 vCPUs (AMD EPYC).", "HSE06 single point with a search for lower states in our DFT code, 4 runs (244 to 245 atoms): 34 to 50 s each on one H200.", "HSE06 relaxation in our DFT code, 5 runs (244 atoms): 25 to 36 s each on one H200.", "HSE06 relaxation in our DFT code (246 atoms): 20 s on one H100.", "HSE06 single point with a search for lower states in our DFT code (246 atoms): 47 s on one H100.", "HISS single point with a search for lower states in our DFT code, 4 runs (244 to 245 atoms): 60 to 92 s each on one H200.", "TASK single point with a search for lower states in our DFT code, 4 runs (244 to 245 atoms): 170 to 432 s each on 16 vCPUs (AMD EPYC, Intel Xeon).", "HISS single point with a search for lower states in our DFT code (246 atoms): 76 s on one H100.", "r²SCAN relaxation in our DFT code (245 atoms): 16 s on one H100.", "r²SCAN displacements of hydrogen in our DFT code (246 atoms): 384 s on 16 vCPUs (Intel Xeon)."]}